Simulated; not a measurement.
{"formula": "CdSe", "space_group": "P6_3mc", "property": "relaxed structure and ground state", "method": {"name": "PBE", "program": "dft", "in_general": "The crystal is relaxed with density functional theory in a plane-wave PAW code, using PBE, a GGA functional, with spin. DFT starts from a learned potential's guess (PET-MAD or PET-OMat) where that lies near the starting structure, and from the starting structure too where the guess goes far. A few collinear magnetic orders are tried wherever a moment survives, and the relaxation keeps the starting symmetry unless such an order lowers it. All this is at 0 K, for perfectly ordered crystals, without zero-point energy, spin–orbit coupling, a Hubbard U or long-range dispersion forces."}, "structure": {"cell": {"a": 4.383, "c": 7.154}, "sites": [["Cd", "2b", "1/3", "2/3", 0], ["Se", "2b", "1/3", "2/3", 0.3758]], "relaxed_in": "PBE", "starting_structure": "a measured one from the Crystallography Open Database", "before_relaxation": {"space_group": "P6_3mc", "cell": {"a": 4.299, "c": 7.01}, "sites": [["Cd", "2b", "1/3", "2/3", 0], ["Se", "2b", "1/3", "2/3", 0.3768]]}}, "values": {"volume_Å3_per_atom": 29.75, "density_g_per_cm3": 5.34, "formation_energy_eV_per_atom": -0.631, "band_gap_eV": 0.54, "least_direct_gap_eV": 0.54, "magnetic_order": "none"}, "measured": ["Measured at an unlisted temperature: a = 4.299 Å and c = 7.010 Å (Freeman et al., Acta Crystallographica A, 1977; COD 9016056). The relaxed volume is 6.1% larger. In the measured cell, the relaxed fractional coordinates put every atom within 0.01 Å of its measured place."], "notes_on_the_results": {"notes": ["Relaxed CdSe: space group P6_3mc, 4 atoms in the primitive cell, 29.75 Å³ per atom, 5.34 g/cm³", "Neighbours: Cd has 4 Se (3 at 2.68 and 1 at 2.69 Å) [CdSe₄ tetrahedron]. Se has 4 Cd (3 at 2.68 and 1 at 2.69 Å).", "Formation energy: −0.631 eV per atom, from hcp Cd (space group P6_3/mmc) and trigonal Se (space group P3_121).", "Magnetism: no moments survive from a start with parallel spins.", "Band gap (PBE): 0.54 eV, direct, at Γ."]}, "run_times": {"this_calculation": ["PBE single point, 3 runs (4 atoms): from 5 s (600 k-points) to 7 s (108 k-points, spin-polarised) on 4 vCPUs (Intel Xeon), summing to 17 s.", "PBE relaxation (4 atoms, 196 k-points, 5 steps): 9 s on 4 vCPUs (Intel Xeon).", "PBE single point with band energies, 2 runs (4 atoms, 245 k-points): 2 s (bands at 3 k-points) and 6 s (bands at 95 k-points) on 4 vCPUs (Intel Xeon).", "Together these used 2.3 vCPU-minutes."]}}